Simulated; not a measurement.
{"fragment": "Al(CH3)2Cl", "formula": "AlC2H6Cl", "covered_by": "F*, 10 in the cell, or 9.8 a nm²", "face": "IrAl(110)", "about": "Part of a network of reactions for the thermal atomic layer deposition of IrAl on itself. The slab was cut from the crystal at rev-vdW-DF2's lattice (a = 3.006 Å), and is 6.5 Å thick, with its lowest 50% of atoms held and Al and Ir outermost. In rev-vdW-DF2 it had the lowest surface energy, by only 1 to 3%, of 8 endings of 5 low-index faces that aren't polar, each in its smallest cell, at chemical potentials midway between those of the film's equilibria with its two neighbouring solids. In rev-vdW-DF2's tests of this slab with Cl, CO and an adatom, a finer k-mesh than the energies' moved an energy of adsorption by up to 0.04 eV (2.2%), a wider cell (where the site was the same) by 0.02 eV (1.0%), and more held layers by 0.08 eV (4.1%), where the percentages are of those energies' mean size.", "method": "Plane-wave PAW DFT in our DFT code. rev-vdW-DF2 made the structures and vibrations, from starts that learned potentials proposed, and r²SCAN+rVV10, optB88-vdW and RPBE are single points on those structures. optB88-vdW is close kin to rev-vdW-DF2, so their agreement shows little. RPBE has no dispersion, so it binds large fragments too weakly, to the slab and to each other. A star marks what is adsorbed. Energies are electronic, with no zero-point energy unless they say so. PET-MAD ran with D3 dispersion. The slab is Al32Ir32, with its lowest 32 atoms held, in a cell of 1.02 nm² by 25 Å, with a dipole correction. Its k-mesh is 2×2 shifted for structures and 3×3 for energies, which are extrapolated from a Gaussian smearing of 0.2 eV. Each energy had a search for lower electronic states. rev-vdW-DF2's also tested for a magnet, and the other methods have spin only where it found one. In a bond or a structure the slab's atoms are marked (s) and the layer's (l), and z is from the slab's highest atom under the layer alone. Atoms count as bonded within 1.22 times the sum of their covalent radii plus 0.1 Å, and hollows of different stacking aren't told apart. Wavenumbers are with the slab held still, so by the reduced mass the stretch of a bond to one of its atoms is too low, by up to about half where that atom is much the lighter. The layer is held still too, so the stretch of a heavy atom's bond to one of its light atoms can be several times too low. The layer's copies are spectators, and whatever the equation names is added to them. Every structure has that same count, which stay whole on the slab but are arranged anew, and its energy is taken against the layer alone, as its own search arranged it, which needn't be the lowest way. What is added can squeeze the spectators into the rest of a small cell, which can cost more than on a wide face at this coverage. Only a metal atom that is added, bare or in a complex, may bond to spectators, and not if one of its ligands is their like. Any other bond to one counts as another species, and so as another step. Whether such a layer would form, or last at a process's temperature, isn't tested here.", "the_layer_alone_in_rev-vdW-DF2": {"copies_by_their_bonds": {"F to 1 Al": 4, "F to 2 Al and 1 Ir": 2, "F to 1 Al and 1 Ir": 2, "F to 2 Al": 2}, "it_rebuilds_the_face": "It moves atoms of the slab by up to about 1.5 Å."}, "known_errors": ["Against 9 binding energies of H, O and small molecules on Ru, Rh and Ir, derived from measurements, the mean absolute error was 0.33 eV (29% of the mean size) in rev-vdW-DF2, 0.49 (43%) in r²SCAN+rVV10, 0.33 (29%) in optB88-vdW and 0.29 (25%) in RPBE. In rev-vdW-DF2, all of them were too strong. RPBE's error is mostly that of NH₃ and two alkanes, which it binds too weakly or not at all. In rev-vdW-DF2, 7 differences between them of over 0.2 eV (0.61 on average) were 25% off, and 100% had the right sign. So rev-vdW-DF2 missed our pass mark (0.2 eV and 25%, with differences under 50% off and 85% right in sign). Trends between faces are barely tested. No measured case had a halogen, a precursor or a large ligand, or was on Mo or a compound.", "In all 26 whole reactions that were checked against tabulated enthalpies (of metal halides, carbonyls and RuO₄), all four methods put the way from the gaseous precursor to the film too far uphill, by a mean 1.6 to 1.9 eV a molecule (47% to 57% of the mean size). Their spread doesn't show this error, and how it's shared among the steps is unknown.", "That check is of clean faces. Among spectators only two values were checked, water's binding among O on Ru and CO's barrier to burning among O on Rh (with 0.44 of a layer, against the measured 0.5), and the mean absolute error was 0.18 eV (20% of the mean size) in rev-vdW-DF2, 0.33 (37%) in r²SCAN+rVV10, 0.18 (21%) in optB88-vdW and 0.27 (30%) in RPBE. These are too few for a pass.", "A lower arrangement may exist. A fragment that is no step's reactant has seldom had such a start.", "Of 161 random states and tops on covered faces, a search twice as long from another seed found one lower by over 0.1 eV for 29 (18%), by 1.12 eV at most, and only a higher one for 25. It found one for 1 of the 2 that had none.", "In 14 random cases with no spin in the narrower cells, VASP's r²SCAN+rVV10 gave the saddles' heights over their two ends within 0.008 eV of this program's on average (1.0% of their mean size), and 0.04 eV at worst."], "search": "The learned potential PET-MAD relaxed 112 starts, and then 80 changes to the lowest. The starts brought the free molecule down onto the layer or into a hole in it, or took its poses from the clean face, so a lower form may lie behind a barrier. Some were set aside, as it broke up (23 starts); one of the slab's atoms left its site (3 starts). Another learned potential relaxed the lowest again. DFT relaxed 7 of the proposed structures.", "reaction": "Al(CH3)2Cl(g) → Al(CH3)2Cl*", "its_energy_eV": {"covered": {"rev-vdW-DF2": -2.53, "r²SCAN+rVV10": -3.03, "optB88-vdW": -2.43, "RPBE": -1.01, "range": "2.02 eV, 90% of their mean size (0.60 eV without RPBE)", "signs": "agree"}, "clean": {"rev-vdW-DF2": -1.93, "r²SCAN+rVV10": -2.2, "optB88-vdW": -1.87, "RPBE": -0.87}}, "rise_from_the_clean_face_eV": {"rev-vdW-DF2": -0.6, "r²SCAN+rVV10": -0.82, "optB88-vdW": -0.56, "RPBE": -0.14, "range": "0.68 eV, 128% of their mean size (0.26 eV without RPBE)", "signs": "agree"}, "entrance": "PET-MAD pressed the molecule through the layer onto the slab and lifted it off in several ways, and DFT relaxed only the highest point of the lowest one or two, with the height of its centre held and springs that keep its bonds from stretching far, which can raise it. A point whose layer then moved by over 0.8 Å is passed over, so the easiest way in may be lower. It lay 4.1 Å from the slab, and at -0.31 eV against the free molecule in rev-vdW-DF2. So no clear barrier over the gas was seen, but the potential may hide one further in. In rev-vdW-DF2 it takes 0.6 eV/Å to hold it there, so it's on a steep slope, and the top lies elsewhere. The layer moved by up to 0.4 Å in that relaxation, so a point further in may lie higher.", "in_rev-vdW-DF2": {"bonded": "Al to 2 Al and 1 Ir; C to 1 Al and 1 Ir; H to 1 Al; Cl to 1 Ir; Al to a spectator's F (×2)", "bonded_on_the_clean_face": "Al to 2 Al and 2 Ir; C to 1 Ir; Cl to 1 Al", "bonds_to_the_slab_Å": {"Al1–Ir(s)": [2.74], "Al1–Al(s)": [2.88, 3.02], "C2–Ir(s)": [2.27], "C2–Al(s)": [2.39], "H3–Al(s)": [2.0], "Cl10–Ir(s)": [2.44]}, "own_bonds_Å": {"Al1–C2": 2.44, "Al1–C6": 1.94, "Al1–Cl10": 2.67}, "bader_charge_e": 0.83, "bader_charges_e": {"Al1": 2.36, "C2": -0.43, "C6": -0.71, "Cl10": -0.53}, "work_function_eV": {"the_layer_alone": 6.72, "with_it": 6.21}, "wavenumbers_cm-1": "75 98 108 133 164 189 232 245 276 291 345 382 399 654 685 701 763 824 1199 1317 1387 1403 1408 1449 2719 2926 2941 3011 3012 3030", "to_the_nearest_spectators_Å": ["Al1–F(l) 1.79", "Al1–F(l) 1.87", "H4–F(l) 2.51"], "structure_Å": "Al1 0.00 0.00 1.12; C2 -0.93 2.19 0.54; H3 -1.46 3.18 0.55; H4 0.01 2.48 1.03; H5 -1.60 1.67 1.25; C6 -0.23 0.18 3.03; H7 0.11 -0.75 3.52; H8 -1.28 0.35 3.34; H9 0.38 1.01 3.43; Cl10 -2.33 -1.29 0.92; Al(s) 1.93 1.14 -0.91; Al(s) 0.21 -1.56 -1.30; Ir(s) -0.58 1.01 -1.37; Al(s) -1.52 3.38 -1.45; Ir(s) -2.34 -1.57 -1.50; F(l) 0.56 -1.60 0.53; F(l) 1.73 0.66 0.86; F(l) 2.29 3.05 0.14"}, "doubts": ["Some of these results are doubtful; see the notes after them."], "notes_on_the_results": {"doubts": ["Al(CH3)2Cl*, with the layer, moves an atom of the slab by about 1.5 Å, so it doesn't simply lie on the face as that was cut.", "In rev-vdW-DF2 1 of 7 starts of Al(CH3)2Cl* didn't stay as they were. The lowest of those moved an atom of the surface by 2.1 Å, 0.28 eV above the given state.", "On PET-MAD 23 of 112 starts of Al(CH3)2Cl* broke up, so it may split where it reaches the slab, as most of those starts put it in a ready hole in the layer. Its state is only the lowest that stayed whole."]}, "run_times": ["a search for a fragment's layers with the learned potential PET-MAD (84 atoms): 1,885 s on 16 vCPUs (AMD EPYC).", "anneals by molecular dynamics, and relaxations with a learned potential, and not DFT (74 atoms): 93 s on one shared H100.", "relaxations with a learned potential, and not DFT, 2 runs (74 to 84 atoms): 2 s each on one shared H100.", "rev-vdW-DF2 relaxation of a slab in our DFT code, 12 runs (74 to 84 atoms): 43 to 328 s each on 16 vCPUs (AMD EPYC, Intel Xeon).", "rev-vdW-DF2 single point on a slab in our DFT code, with a search for lower electronic states, 5 runs (74 to 84 atoms): 24 to 726 s each on 16 vCPUs (AMD EPYC, Intel Xeon).", "a search for a fragment's poses with the learned potential PET-MAD (74 atoms): 494 s on 16 vCPUs (AMD EPYC).", "a search for a fragment's poses among spectators with the learned potential PET-MAD (84 atoms): 1,408 s on 16 vCPUs (AMD EPYC).", "r²SCAN+rVV10 single point on a slab in our DFT code, with a search for lower electronic states, 3 runs (74 to 84 atoms): 118 to 192 s each on 16 vCPUs (AMD EPYC, Intel Xeon).", "optB88-vdW single point on a slab in our DFT code, with a search for lower electronic states, 3 runs (74 to 84 atoms): 34 to 67 s each on 16 vCPUs (AMD EPYC, Intel Xeon).", "RPBE single point on a slab in our DFT code, with a search for lower electronic states, 3 runs (74 to 84 atoms): 70 to 93 s each on 16 vCPUs (Intel Xeon).", "rev-vdW-DF2 force constants of an adsorbate by finite differences in our DFT code, 2 runs (84 atoms): 313 to 438 s each on 16 vCPUs (AMD EPYC).", "rev-vdW-DF2 relaxation with a molecule's height held in our DFT code, with the learned potential PET-MAD choosing the steps, 2 runs (84 atoms): 72 to 126 s each on 16 vCPUs (AMD EPYC)."]}